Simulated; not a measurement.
{"series": "The size of vanadium on a site in metals", "what_changes": "the host", "about": "These values are gathered from the members' own records, and the series may have further members that aren't given here. A pair of members is compared in the methods that have both. The methods disagree on it if two put it in opposite orders, each by more than any stated margin, and it's otherwise too close to tell if one is within that margin. Signs are counted likewise. A percentage is null where the mean size is within the margin. Agreement between methods doesn't show that they're right.", "quantities": [{"quantity": "the relaxation volume, in Å³", "methods_and_checks": ["Plane-wave PAW DFT, from supercells' stresses, with each method on its own lattice. On about 4×4×4 k-points the main method (PBEsol, or RPBE in Fe, Co and Ni) missed 63 measured volumes of solutes and vacancies in elemental metals by just over 25% of their mean size on average, with every clear sign right, which narrowly fails a mark that was set beforehand. It was worst in iron and for both vacancies that were checked, whose contractions came out about twice the measured ones. No compound was checked. The series' departures from straight lines depend on the k-mesh, and are unsure."], "members": [{"member": "bcc Fe", "RPBE": 3.1, "PBEsol": 2.1}, {"member": "bcc Mo", "PBEsol": -2.4, "r²SCAN": -2.4, "RPBE": -2.3}, {"member": "bcc Ta", "PBEsol": -4.2, "r²SCAN": -3.3, "RPBE": -4.3}, {"member": "bcc W", "PBEsol": -2.6, "r²SCAN": -2.6, "RPBE": -2.5}, {"member": "fcc Ag", "note": "In this host even 6×6×6 k-points leave a solute's relaxation volume somewhat uncertain."}, {"member": "fcc Al", "PBEsol": -6.3, "r²SCAN": -3.0, "RPBE": -5.8}, {"member": "fcc Au", "PBEsol": -2.1, "r²SCAN": -1.6, "RPBE": -2.3}, {"member": "fcc Co", "RPBE": 1.2, "PBEsol": 0.4}, {"member": "fcc Cu", "PBEsol": 3.0, "r²SCAN": 4.0, "RPBE": 3.5}, {"member": "fcc Ir", "PBEsol": -1.5, "r²SCAN": -1.4, "RPBE": -1.4}, {"member": "fcc Ni", "RPBE": 1.2, "PBEsol": 1.2}, {"member": "fcc Pt", "PBEsol": -2.5, "RPBE": -2.8}, {"member": "fcc Rh", "PBEsol": -0.9, "r²SCAN": -0.9, "RPBE": -1.0}, {"member": "hcp Co", "RPBE": 1.1, "PBEsol": 0.6}, {"member": "hcp Ru", "PBEsol": -0.5, "r²SCAN": -0.4, "RPBE": -0.4}, {"member": "hcp Ti", "PBEsol": -3.7, "r²SCAN": -2.1, "RPBE": -3.9}]}]}